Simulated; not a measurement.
{"material": "amorphous B₆₆H₂₁C₈N₅ at 2.464 g/cm³", "family": "covalent amorphous films", "design": {"base": "B", "second": "C", "second_percent": 8, "third": "N", "third_percent": 5, "fourth": "H", "fourth_percent": 21, "packing": 104}, "nominal_atomic_percent": {"B": 66.0, "C": 8.0, "H": 21.0, "N": 5.0}, "method": "One cell of this glass, which learned potentials quenched from the melt and DFT then relaxed. One cell's values scatter about the glass's. Springs hindered gas molecules from forming while it was hot, and where there is Si they also hinder any O from bonding to C or H. The density is an input. So fast a quench leaves far more dangling bonds than a real film has, and the composition may really crystallise or unmix. VASP then calculated the cells in r²SCAN+rVV10 at one k-point, without spin. A cell counts as relaxed if no force is over 0.15 eV/Å. A learned potential proposes how the ions follow a strain or a field, and directions in which it slides are pinned. That can leave one cell's modulus a fifth too high. The moduli are Voigt's averages, an upper bound. Neighbours are counted within 0.4 Å of the sum of their covalent radii but not across four-membered rings, and their means are over the atoms other than hydrogen. The mean bond length averages each kind of bond's median, and leaves out bonds to hydrogen. The formation energy is from the elements' crystals and molecules, whose runs had their own cutoff and k-meshes, with no correction. The electrons' responses are plain r²SCAN's. The spectrum is of independent electrons on a finer mesh, with the empty bands raised by HSE06's shift. The index is at 633 nm, from ε∞ in a finite field, with that spectrum's dispersion. A defect's absorption can pull a cell's index below √ε∞.", "check_against_measurements": {"summary": "Against measurements on deposited films, at their measured densities, this method's mean error, and its root-mean-square error in a change, were: Young's modulus 15% high and 31% (9 cases, and 4 with no value); index 31% high and 76% (10 cases, and 7 with no value); dielectric constant κ 4% low and 23% (13 cases, and 1 with no value). Over amorphous materials of all sorts, they were 1% high and 2% for 50 bond lengths, and 1% high and 13% for 53 coordination numbers. The index did no better than predicting no change. No formation energy or thermal conductivity was compared.", "properties": {"Young's modulus": {"bar": "missed, with an error in a change of 31%, against a bar of 22% and 143% for predicting no change", "least_change_taken_as_resolved": "37%"}, "dielectric constant κ": {"bar": "missed, with an error in a change of 23%, against a bar of 15% and 40% for predicting no change", "least_change_taken_as_resolved": "27%"}, "mean bond length": {"bar": "missed, with an error in a change of 2.7% among films, against a bar of 2% and 22% for predicting no change", "least_change_taken_as_resolved": "4%"}, "mean coordination number": {"bar": "missed, with an error in a change of 13% (15% among films), against a bar of 10% and 69% for predicting no change", "least_change_taken_as_resolved": "17%"}}, "failed": {"refractive index": "an error in a change of 76%, against a bar of 3.5% and 18% for predicting no change"}}, "atoms_in_the_cell": {"B": 76, "C": 9, "H": 24, "N": 6}, "density_g_per_cm3": 2.464, "youngs_modulus_gpa": 371.522, "mean_coordination": 5.44, "mean_bond_length_angstrom": 1.699, "formation_energy_ev_per_atom": 0.157, "pressure_gpa": 22.875, "bulk_modulus_gpa": 234.24, "shear_modulus_gpa": 150.334, "failures": [], "structure_from_the_learned_potential": {"cubic_cell_side_angstrom": 8.877, "positions_angstrom": {"B": [[7.206, 7.458, 4.393], [0.647, 3.262, 3.507], [8.712, 7.443, 8.436], [3.184, 8.619, 0.007], [1.418, 5.867, 4.893], [0.421, 0.196, 8.47], [5.834, 7.099, 6.829], [5.878, 8.243, 2.101], [6.146, 3.853, 7.879], [0.902, 0.678, 4.097], [7.073, 7.188, 1.584], [1.261, 2.12, 7.095], [1.991, 7.118, 3.878], [8.333, 0.735, 3.175], [8.155, 2.397, 2.711], [4.677, 7.452, 3.002], [2.895, 6.446, 5.271], [6.829, 2.653, 6.795], [4.07, 1.286, 4.83], [5.99, 3.062, 0.57], [3.564, 5.216, 2.942], [7.905, 6.702, 2.999], [3.026, 8.781, 7.038], [3.405, 1.374, 1.868], [5.5, 6.903, 4.494], [0.79, 4.682, 2.614], [8.439, 2.344, 7.37], [6.376, 8.169, 8.111], [4.17, 1.733, 3.32], [7.582, 2.577, 1.178], [2.396, 4.075, 2.323], [0.823, 1.682, 2.762], [0.496, 6.243, 7.488], [8.208, 1.411, 8.842], [5.004, 6.037, 7.852], [0.113, 4.782, 4.266], [5.523, 0.288, 0.879], [3.319, 6.8, 8.721], [2.057, 5.864, 2.464], [2.524, 2.766, 1.202], [3.134, 7.101, 6.906], [2.161, 5.918, 7.73], [3.062, 4.987, 4.534], [6.229, 2.403, 5.192], [6.536, 1.45, 0.424], [8.676, 3.139, 8.869], [5.46, 6.688, 1.624], [5.431, 0.593, 5.666], [0.201, 7.833, 6.673], [2.04, 0.812, 8.084], [4.114, 1.897, 7.335], [6.982, 1.123, 7.697], [1.715, 0.263, 0.739], [7.286, 1.789, 4.024], [7.28, 4.112, 0.336], [1.179, 6.4, 0.221], [0.751, 1.611, 5.565], [3.122, 7.052, 2.614], [2.355, 7.511, 1.103], [6.638, 8.664, 6.53], [0.592, 6.191, 3.402], [7.398, 8.294, 2.848], [1.307, 0.304, 6.745], [8.331, 0.615, 4.936], [1.561, 6.712, 6.334], [2.652, 2.448, 7.859], [5.608, 1.222, 4.08], [7.872, 2.089, 5.584], [5.652, 2.196, 7.976], [2.985, 2.543, 4.238], [5.287, 5.846, 3.111], [5.873, 8.447, 3.778], [4.743, 5.08, 1.643], [4.424, 6.801, 5.83], [3.863, 2.998, 2.254], [7.835, 3.968, 7.651]], "C": [[1.508, 2.145, 4.22], [6.737, 5.943, 3.919], [5.006, 4.663, 7.21], [7.886, 8.171, 5.669], [7.413, 4.77, 4.45], [1.85, 1.444, 1.671], [3.989, 0.813, 6.228], [4.594, 6.111, 0.459], [0.775, 7.887, 0.802]], "H": [[2.383, 4.769, 7.62], [7.323, 5.092, 0.979], [7.893, 5.542, 6.337], [2.689, 0.084, 3.453], [7.054, 6.356, 8.675], [6.682, 6.345, 6.512], [0.16, 7.902, 1.685], [7.142, 3.957, 3.79], [2.684, 3.528, 6.04], [0.001, 4.599, 1.777], [0.837, 3.548, 0.304], [7.042, 4.446, 5.403], [0.765, 5.499, 0.824], [4.225, 3.618, 5.472], [5.806, 3.54, 2.477], [2.716, 3.27, 8.87], [2.447, 8.705, 5.024], [0.323, 4.633, 6.307], [0.584, 3.802, 4.832], [4.081, 4.141, 7.395], [5.215, 4.697, 6.146], [5.342, 8.335, 8.714], [4.186, 1.425, 0.042], [5.615, 3.363, 4.869]], "N": [[5.145, 3.614, 1.696], [1.979, 8.593, 4.11], [4.109, 0.652, 0.746], [7.336, 7.306, 0.058], [3.245, 3.679, 5.183], [8.556, 5.082, 6.971]]}}, "structure_relaxed_by_dft": {"cubic_cell_side_angstrom": 8.877, "positions_angstrom": {"B": [[7.2, 7.438, 4.395], [0.623, 3.247, 3.482], [8.677, 7.482, 8.432], [3.152, 8.635, 0.05], [1.463, 5.756, 4.915], [0.405, 0.23, 8.481], [5.992, 7.051, 6.606], [5.855, 8.228, 2.127], [6.107, 3.964, 7.813], [0.869, 0.679, 4.071], [7.055, 7.146, 1.579], [1.251, 2.093, 7.109], [2.022, 7.129, 3.973], [8.313, 0.714, 3.156], [8.13, 2.369, 2.63], [4.654, 7.409, 3.055], [2.935, 6.391, 5.299], [6.771, 2.736, 6.734], [4.083, 1.218, 4.835], [5.994, 3.107, 0.511], [3.561, 5.19, 2.929], [7.885, 6.665, 3.006], [3.006, 8.731, 7.043], [3.406, 1.402, 1.902], [5.497, 6.873, 4.578], [0.77, 4.676, 2.616], [8.396, 2.396, 7.256], [6.218, 7.788, 8.07], [4.12, 1.784, 3.348], [7.597, 2.586, 1.08], [2.364, 4.093, 2.33], [0.766, 1.676, 2.726], [0.496, 6.3, 7.485], [8.188, 1.447, 8.738], [4.992, 6.226, 7.802], [0.102, 4.74, 4.248], [5.524, 0.355, 0.949], [3.206, 6.741, 8.808], [2.042, 5.879, 2.486], [2.556, 2.791, 1.224], [3.183, 7.063, 6.957], [2.149, 5.922, 7.745], [3.05, 4.92, 4.51], [6.228, 2.478, 5.139], [6.515, 1.479, 0.338], [8.683, 3.194, 8.771], [5.449, 6.649, 1.637], [5.429, 0.485, 5.641], [0.181, 7.839, 6.658], [2.075, 0.822, 8.095], [4.105, 1.906, 7.32], [6.943, 1.179, 7.582], [1.695, 0.307, 0.791], [7.233, 1.813, 3.966], [7.289, 4.152, 0.29], [1.207, 6.445, 0.236], [0.646, 1.588, 5.613], [3.098, 7.091, 2.636], [2.327, 7.582, 1.146], [6.644, 8.671, 6.587], [0.584, 6.195, 3.479], [7.373, 8.277, 2.851], [1.281, 0.29, 6.768], [8.305, 0.585, 4.929], [1.578, 6.723, 6.317], [2.639, 2.446, 7.866], [5.585, 1.26, 4.085], [7.838, 2.12, 5.497], [5.615, 2.28, 7.915], [2.908, 2.46, 4.335], [5.279, 5.825, 3.119], [5.83, 8.426, 3.829], [4.778, 5.074, 1.645], [4.471, 6.327, 6.085], [3.921, 3.016, 2.214], [7.797, 4.032, 7.578]], "C": [[1.418, 2.184, 4.328], [6.691, 5.904, 3.924], [4.96, 4.809, 7.055], [7.875, 8.152, 5.648], [7.407, 4.744, 4.464], [1.848, 1.502, 1.694], [3.996, 0.776, 6.247], [4.522, 6.099, 0.446], [0.726, 7.944, 0.792]], "H": [[2.343, 4.763, 7.637], [7.352, 5.096, 0.986], [8.199, 5.43, 6.096], [2.741, 0.119, 3.671], [7.217, 6.186, 8.752], [6.828, 6.232, 6.493], [0.091, 7.952, 1.666], [7.163, 3.938, 3.785], [2.783, 3.499, 6.116], [8.831, 4.595, 1.8], [0.838, 3.655, 0.172], [7.04, 4.435, 5.43], [0.758, 5.555, 0.828], [4.277, 3.527, 5.403], [5.891, 3.519, 2.445], [2.712, 3.286, 8.863], [2.252, 8.72, 5.213], [0.551, 4.522, 6.608], [0.963, 4.32, 5.049], [4.036, 4.296, 7.279], [5.285, 4.659, 6.016], [5.341, 8.357, 8.63], [4.165, 1.457, 0.062], [5.606, 3.423, 4.778]], "N": [[5.203, 3.614, 1.69], [1.954, 8.596, 4.216], [4.109, 0.688, 0.75], [7.319, 7.194, 0.056], [3.28, 3.624, 5.209], [8.644, 5.08, 6.944]]}}, "run_times": ["melt and quenches on learned NEPs in LAMMPS, and an anneal on PET-MAD-S 1.6, 6 runs (115 to 120 atoms): 7,646 to 8,098 s each on 4 vCPUs (AMD EPYC).", "r²SCAN+rVV10 relaxation in VASP, 6 runs (115 to 120 atoms): 381 to 2,119 s each on 16 vCPUs (AMD EPYC, Intel Xeon).", "r²SCAN response to a field in VASP, 3 runs (115 to 120 atoms): 812 to 1,172 s each on 16 vCPUs (AMD EPYC).", "r²SCAN+rVV10 force constants in VASP, with no result: 326 s on 16 vCPUs (AMD EPYC).", "r²SCAN+rVV10 elastic constants in VASP, 6 runs (115 to 120 atoms): 692 to 1,426 s each on 16 vCPUs (AMD EPYC, Intel Xeon).", "HSE06 levels in VASP, 4 runs (115 to 120 atoms): 47 to 66 s each on 16 vCPUs (AMD EPYC, Intel Xeon).", "r²SCAN optical spectrum in VASP, 4 runs (115 to 120 atoms): 139 to 281 s each on 16 vCPUs (AMD EPYC, Intel Xeon).", "r²SCAN+rVV10 force constants in VASP, 2 runs (117 to 120 atoms): 461 to 681 s each on 16 vCPUs (AMD EPYC).", "r²SCAN response to a field in VASP, with no result: 2,628 s on 16 vCPUs (AMD EPYC)."]}